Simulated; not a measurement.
{"formula": "Ti4Ni4Ge7", "space_group": "I4/mmm", "property": "electric field gradients and quadrupole couplings", "method": {"name": "r²SCAN", "program": "our DFT code", "known_error": "In our tests on 74 crystals, 83 quadrupole couplings of various elements lay typically 10% from the measured ones, and within 25% four times in five, though small ones can be far off."}, "notes": ["The gradients are for atoms at rest. Vzz is the tensor's principal value of largest size. A coupling is the size of eQVzz/h, for the isotope's tabulated quadrupole moment Q (Stone, IAEA, INDC(NDS)-0833, 2021). A site's number counts its element's sites in the structure's order.", "The gradient at Ni is less sure than the known error says. In our repeats of gradients over 0.3 × 10²¹ V/m² that passed our other checks, our DFT code's and VASP's sizes differed by over a quarter at 17 of 48 sites of Ni and 12 of 44 of Ir, against 4% of all others."], "caution": "Some of these results are doubtful; see the notes after them.", "structure": {"cell": {"a": 12.853, "c": 5.073}, "sites": [["Ti", "8h", 0.365, 0.365, 0], ["Ti", "8i", 0.1889, 0, 0], ["Ni", "16k", 0.1492, 0.6492, 0.25], ["Ge", "4e", 0, 0, 0.2517], ["Ge", "8h", 0.2019, 0.2019, 0], ["Ge", "8i", 0.4039, 0, 0], ["Ge", "8j", 0.2189, 0.5, 0]], "relaxed_in": "r²SCAN", "starting_structure": "a calculated one from the Materials Project"}, "values": {"sites": {"Ti1": {"Vzz_1e21_V_per_m2": 3.41, "asymmetry": 0.14, "Vzz_axis": "at right angles to c", "isotope": "49Ti", "quadrupole_coupling_size_MHz": 20.4, "highest_NQR_line_MHz": 4.36}, "Ti2": {"Vzz_1e21_V_per_m2": 3.65, "asymmetry": 0.09, "Vzz_axis": "at right angles to c (towards a neighbouring Ge)", "isotope": "49Ti", "quadrupole_coupling_size_MHz": 21.8, "highest_NQR_line_MHz": 4.67}, "Ni": {"Vzz_1e21_V_per_m2": -2.62, "asymmetry": 0.23, "isotope": "61Ni", "quadrupole_coupling_size_MHz": 10.3, "highest_NQR_line_MHz": 5.18}, "Ge1": {"Vzz_1e21_V_per_m2": 10.1, "asymmetry": 0.0, "isotope": "73Ge", "quadrupole_coupling_size_MHz": 48.1, "highest_NQR_line_MHz": 8.01}, "Ge2": {"Vzz_1e21_V_per_m2": -5.65, "asymmetry": 0.67, "isotope": "73Ge", "quadrupole_coupling_size_MHz": 26.8, "highest_NQR_line_MHz": 4.3}, "Ge3": {"Vzz_1e21_V_per_m2": 9.55, "asymmetry": 0.18, "isotope": "73Ge", "quadrupole_coupling_size_MHz": 45.2, "highest_NQR_line_MHz": 7.52}, "Ge4": {"Vzz_1e21_V_per_m2": -5.58, "asymmetry": 0.21, "isotope": "73Ge", "quadrupole_coupling_size_MHz": 26.4, "highest_NQR_line_MHz": 4.39}}}, "ground_state": {"method": "r²SCAN", "program": "our DFT code", "energy_above_hull_meV_per_atom": 83, "magnetic_order": "none"}, "notes_on_the_results": {"notes": ["At Ni, Ge1, Ge2, Ge3 and Ge4, a coarser mesh of k-points may change the gradient by up to a quarter, or by 0.04 × 10²¹ V/m² where it is small."]}, "run_times": {"this_property": ["Our DFT code, r²SCAN single point with electric field gradients, 2 runs (30 atoms): 30 s (160 k-points) and 37 s (320 k-points) on 16 vCPUs (AMD EPYC)."]}}